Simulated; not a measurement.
{"formula": "CeRhSi3", "space_group": "I4mm", "property": "optical response and colour of a metal", "method": {"name": "r²SCAN", "program": "dft", "known_error": "In our tests on 21 metals, its reflectance near 633 nm missed the measured one by 4 percentage points in the median, but by 19 to 28 in copper, TiN and AuAl₂, and in an earlier test by 38 in VN."}, "notes": ["The spectrum is that of independent particles, without local fields or spin–orbit coupling. The free electrons' damping isn't calculated, but taken as 0.1 eV. The transitions between bands are smeared by 0.1 eV, and their lifetimes, which would smooth peaks and dips, are left out.", "A reflectance is a flat surface's at normal incidence, and the colour is that of its mirror reflection in daylight. They and ε are means over polarisations. The film is free-standing and has that mean ε, and the sunlight is AM1.5G. The sphere is far smaller than the wavelength, and a value for a range is a mean over photon energy.", "These are the figures of the magnetic order that is given, and can change much with that order. The plasma energy and colour can be far off if the moments are false. Correlation, which makes the electrons of a narrow f band heavier, is left out, so the real plasma energies are probably lower. r²SCAN misplaces the f levels of Ce, so the transitions from or to them are unreliable.", "The lowest plasmon is taken as the first energy at which ε₁ rises through zero with an ε₂ under 2, or under 5 if that zero is sharp. The strongest peak of energy loss can lie far higher. Over 8 eV ε₁ often grazes zero, so the plasmon can be many eV wide, and another zero could have counted. Its energy hasn't been tested against measurement.", "The remaining notes are on the crystal's structure and ground state.", "r²SCAN leaves the 4f electron of trivalent Ce at the Fermi level, which can make an insulator a metal. A partly filled 4f shell has several states in r²SCAN, and a calculation can end in one that is up to 0.1 eV per atom above the lowest.", "r²SCAN can give a metal moments that are too large, or that the real one lacks, and can choose the wrong order."], "structure": {"cell": {"a": 4.223, "c": 9.807}, "sites": [["Ce", "2a", 0, 0, 0], ["Rh", "2a", 0, 0, 0.3429], ["Si", "2a", 0, 0, 0.5841], ["Si", "4b", 0, 0.5, 0.2346]], "relaxed_in": "r²SCAN", "starting_structure": "a calculated one from the Materials Project"}, "values": {"unscreened_plasma_energy_of_free_electrons_eV": 2.52, "least_unscreened_plasma_energy_over_polarisations_eV": 2.32, "polarisation_of_plasmon_and_onset": "along c", "lowest_plasmon_eV": 16.18, "interband_onset_eV": null, "reflectance_percent": {"450 nm": 50, "550 nm": 53, "633 nm": 57, "650 nm": 58}, "permittivity_at_633_nm": {"ε1": -0.45, "ε2": 25}, "interband_ε2": {"0.5 eV": 61, "0.75 eV": 41, "1 eV": 31, "1.25 eV": 34, "1.5 eV": 30, "2 eV": 24, "3 eV": 16, "5 eV": 9.3}, "plasmonic_quality_−ε1/ε2_at_633_nm": 0.02, "colour_CIELAB": {"L*": 78, "a*": 2, "b*": 4, "C*": 4}, "sunlight_absorbed_by_an_opaque_piece_percent": 44, "daylight_through_a_10_nm_film_percent": 22, "width_of_hyperbolic_range_eV": 0.0, "absorption_of_a_small_sphere_in_water_um2_per_um3": {"400 to 700 nm": 13, "700 to 1350 nm": 4.1}, "mean_interband_ε2_from_800_to_2500_nm": 37}, "ground_state": {"method": "r²SCAN", "program": "dft", "energy_above_hull_meV_per_atom": 0, "magnetic_order": "antiferromagnetic"}, "notes_on_the_results": {"notes": ["The free electrons' plasma energy is 2.52 eV (2.5 across c and 2.6 along c). The plasmon is given for light polarised along c, where the crystal conducts best. That polarisation's ε₁ first rises through zero at 0.39 eV, but with an ε₂ of 76 that is too damped to count as a plasmon. The lowest zero that is sharp, or has little loss, is the plasmon at 16.18 eV.", "For light polarised along c, the ε₂ of the transitions between bands is already over 1 at 0.3 eV, the lowest energy that is looked at, so no onset is given. A clear window, in which it stays under 1 just above the plasmon, is looked for only where the plasmon lies under 5 eV.", "At 633 nm, by axis, ε is −3.6 + 28i across c and 5.8 + 19i along c. Depending on the polarisation, it reflects 61% across c and 48% along c, a contrast of 13 points.", "The absorption of a small sphere of it in water has no strong, clear peak between 0.5 and 5 eV, but rises to 57 μm² per μm³ by 5 eV. The sphere's plasmon needs ε₁ near −3.5 and a small ε₂.", "From 3.41 eV to 4.19 eV, ε₁ is negative for one polarisation and positive for another, and that is the widest of several such stretches. But to count as hyperbolic it has to be larger in size than ε₂ in both, and no such range is 0.05 eV wide. Within that stretch it comes nearest at 3.75 eV, where ε is −2.4 + 15i across c and 2.7 + 16i along c."]}, "run_times": {"this_property": ["r²SCAN single point with independent-particle optics (10 atoms, 576 k-points, 86 empty bands, spin-polarised): 48 min on 16 vCPUs (AMD EPYC)."]}}